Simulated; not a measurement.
{"formula": "NaCuO", "space_group": "I4/mmm", "property": "lattice thermal conductivity", "of": {"temperature_K": 300}, "method": {"name": "the phonons' Boltzmann equation with three-phonon, four-phonon and isotope scattering, and wave-like tunnelling between branches, on forces from r²SCAN", "program": "The DFT code, phono3py 4.13 and FourPhonon 1.3, with our own scripts for the force constants", "known_error": "In our test of r²SCAN near 300 K on 44 crystals that are bonded in three dimensions, it lay typically 13% above single crystals' measured values and 50% above polycrystals', and one in ten was off by a factor of 2."}, "notes": ["The conductivity is a mean over directions, for the perfect lattice as it is at 0 K, whether or not that survives to this temperature.", "The force constants were fitted to the forces in 76 randomly displaced supercells, with Born charges found by perturbation theory with r²SCAN.", "The strongest bonds set the cubic forces' share, which says little of a loosely held atom.", "The carriers' medians are weighted by the heat that each mode carries, and that of the free path needn't be the product of the other two. These medians follow whichever modes still carry the heat, so more scattering can raise them.", "Branches are counted from the lowest at each wavevector.", "The phonons' mesh has 550 wavevectors, and a listed mode's share of the heat is that of all its equivalent wavevectors together. The modes nearest Γ also stand for the longer waves that the mesh misses, so their shares, and those of the lowest frequencies, depend on the mesh.", "Tunnelling between branches is in the conductivity, and is left out of the shares of the heat and of the medians.", "Wavevectors q are in the reciprocal axes of the conventional cell.", "The remaining notes are on the crystal's structure and ground state.", "r²SCAN puts Cu's and Ag's filled d levels too high, so such a compound's gap is typically 0.8 to 1.5 eV too narrow, and can close."], "values": {"conductivity_W_per_m_K": 5.2, "conductivity_by_axis_W_per_m_K": {"a": 5.3, "b": 5.3, "c": 5.2}, "isotopically_pure_conductivity_W_per_m_K": 5.3, "conductivity_in_100_nm_grains_W_per_m_K": 3.7, "conductivity_by_axis_within_one_100_nm_grain_W_per_m_K": {"a": 3.8, "b": 3.8, "c": 3.6}, "frequency_below_which_heat_is_carried_in_100_nm_grains_cm-1": {"50%": 69, "90%": 188}, "percent_of_heat_by_the_lowest_three_branches_in_100_nm_grains": 62, "lattice_thermal_diffusivity_mm2_per_s": 2.2, "isochoric_heat_capacity_MJ_per_m3_K": 2.35, "heat_carriers": {"median_free_path_nm": 29, "median_speed_km_per_s": 2.1, "median_lifetime_ps": 12, "percent_of_heat_capacity_that_carries_half_the_heat": 1.6}, "frequency_below_which_heat_is_carried_cm-1": {"50%": 57, "90%": 160}, "percent_of_heat_by_frequency_cm-1": {"0 to 25": 13, "25 to 50": 29, "50 to 75": 26, "75 to 100": 11, "100 to 125": 4, "125 to 150": 5, "150 to 175": 2, "175 to 200": 2, "200 to 225": 1, "225 to 250": 2, "over 250": 3}, "percent_of_heat_by_branch": {"1": 32, "2": 21, "3": 19, "4": 4, "5": 2, "6": 2, "7 to 36": 20}, "modes_that_carry_the_most_heat": [{"branch": 1, "at": "q = (1/5, 0, 0)", "equivalent_wavevectors": 4, "frequency_cm-1": 16, "speed_km_per_s": 2.1, "lifetime_ps": 170, "percent_of_heat": 4.9}, {"branch": 3, "at": "q = (1/5, 0, 1/11)", "equivalent_wavevectors": 8, "frequency_cm-1": 44, "speed_km_per_s": 4.3, "lifetime_ps": 24, "percent_of_heat": 4.7}, {"branch": 3, "at": "q = (1/5, 0, 0)", "equivalent_wavevectors": 4, "frequency_cm-1": 38, "speed_km_per_s": 4.8, "lifetime_ps": 19, "percent_of_heat": 3.0}, {"branch": 2, "at": "q = (0, 0, 1/11)", "equivalent_wavevectors": 2, "frequency_cm-1": 13, "speed_km_per_s": 2.0, "lifetime_ps": 240, "percent_of_heat": 2.6}, {"branch": 1, "at": "q = (0, 0, 1/11)", "equivalent_wavevectors": 2, "frequency_cm-1": 13, "speed_km_per_s": 2.0, "lifetime_ps": 240, "percent_of_heat": 2.6}, {"branch": 3, "at": "q = (1/5, 1/5, 1/11)", "equivalent_wavevectors": 8, "frequency_cm-1": 58, "speed_km_per_s": 4.2, "lifetime_ps": 12, "percent_of_heat": 2.0}, {"branch": 1, "at": "q = (1/5, 1/5, 0)", "equivalent_wavevectors": 4, "frequency_cm-1": 22, "speed_km_per_s": 2.0, "lifetime_ps": 87, "percent_of_heat": 1.9}, {"branch": 3, "at": "q = (0, 0, 1/11)", "equivalent_wavevectors": 2, "frequency_cm-1": 31, "speed_km_per_s": 4.6, "lifetime_ps": 32, "percent_of_heat": 1.8}], "heat_capacity_weighted_anharmonic_linewidth_percent_of_frequency": 1.7, "cubic_forces_at_classical_thermal_displacements_percent_of_harmonic": 23, "four_phonon_percent_of_heat_carrying_phonons_scattering": 9, "tunnelling_percent_of_conductivity": 5}, "structure": {"cell": {"a": 8.748, "c": 4.665}, "sites": [["Na", "8i", 0.3268, 0, 0], ["Cu", "8h", 0.3511, 0.3511, 0], ["O", "8j", 0.2052, 0.5, 0]], "relaxed_in": "r²SCAN", "starting_structure": "a measured one from the Crystallography Open Database"}, "ground_state": {"method": "r²SCAN", "program": "dft", "energy_above_hull_meV_per_atom": 0, "magnetic_order": "none"}, "notes_on_the_results": {"notes": ["The conductivity would be 13% higher without four-phonon scattering, and 2% lower in the relaxation-time approximation.", "Our own correction for the longest sound waves, which phono3py's mesh samples poorly, gives 12% of the conductivity.", "The grains' walls are taken to scatter every phonon. The conductivity in grains includes 0.24 W/(m K) of tunnelling, which was calculated again with the walls' scattering added to the modes' widths. The values by axis within one grain include tunnelling.", "Tunnelling isn't calculated again for the mean values without four-phonon scattering and with one isotope of each element, but is held at 0.24 W/(m K).", "By the fitted force constants, the lowest optical mode at Γ is 75 cm⁻¹, moving the atoms mostly along c, with 78% of its kinetic energy on Cu, 11% on Na and 11% on O; and the lowest mode of the waves that double the cell, at q = (1/2, 1/2, 0), is 46 cm⁻¹, moving the atoms mostly along c, with 53% of its kinetic energy on Cu, 26% on Na and 21% on O. A mode can be low because its atoms are heavy, so these shares needn't show which atom is held most loosely.", "A separate calculation of its harmonic spectrum, by frozen waves, found no imaginary mode at its own wavevectors."]}, "run_times": {"this_property": ["Drawing of randomly displaced supercells: 1 s on 4 vCPUs (AMD EPYC).", "r²SCAN single point, 66 runs: from 7 s (48 atoms, 8 k-points) to 35 s (60 atoms, 3×3×3 k-mesh) on 16 vCPUs (AMD EPYC), summing to 15 min.", "r²SCAN single point, 14 runs (36 atoms): from 14 s (2×2×2 k-mesh) to 27 s (12 k-points) on 4 vCPUs (AMD EPYC), summing to 5.1 min.", "r²SCAN DFPT permittivity and Born charges with their ground state (12 atoms, 81 k-points, further k-points of its own for the field's response): 17 s on 16 vCPUs (AMD EPYC).", "phono3py and FourPhonon, phonon Boltzmann transport with three-phonon scattering and randomly sampled four-phonon processes, after a fit of force constants to given forces (12 atoms, 550 three-phonon q-points): 1.9 min on 16 vCPUs (Intel Xeon).", "Together these used 4.8 vCPU-hours."]}}